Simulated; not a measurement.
{"formula": "Zr2Cu2In", "space_group": "P4/mbm", "property": "optical response and colour of a metal", "method": {"name": "r²SCAN", "program": "dft", "known_error": "In our tests on 21 metals, its reflectance near 633 nm missed the measured one by 4 percentage points in the median, but by 19 to 28 in copper, TiN and AuAl₂, and in an earlier test by 38 in VN."}, "notes": ["The spectrum is that of independent particles, without local fields or spin–orbit coupling. The free electrons' damping isn't calculated, but taken as 0.1 eV. The transitions between bands are smeared by 0.1 eV, and their lifetimes, which would smooth peaks and dips, are left out.", "A reflectance is a flat surface's at normal incidence, and the colour is that of its mirror reflection in daylight. They and ε are means over polarisations. The film is free-standing and has that mean ε, and the sunlight is AM1.5G. The sphere is far smaller than the wavelength, and a value for a range is a mean over photon energy.", "r²SCAN puts the filled d bands of Cu too high, so any transitions from them begin too low, in a true metal by some tenths of an eV.", "The lowest plasmon is taken as the first energy at which ε₁ rises through zero with an ε₂ under 2, or under 5 if that zero is sharp. The strongest peak of energy loss can lie far higher. Over 8 eV ε₁ often grazes zero, so the plasmon can be many eV wide, and another zero could have counted. Its energy hasn't been tested against measurement."], "structure": {"cell": {"a": 7.119, "c": 3.543}, "sites": [["Zr", "4g", 0.1709, 0.6709, 0], ["Cu", "4h", 0.3773, 0.8773, 0.5], ["In", "2b", 0, 0, 0.5]], "relaxed_in": "r²SCAN", "starting_structure": "a calculated one from the Alexandria database"}, "values": {"unscreened_plasma_energy_of_free_electrons_eV": 2.57, "least_unscreened_plasma_energy_over_polarisations_eV": 2.04, "polarisation_of_plasmon_and_onset": "along c", "lowest_plasmon_eV": 14.7, "interband_onset_eV": null, "reflectance_percent": {"450 nm": 50, "550 nm": 55, "633 nm": 53, "650 nm": 52}, "permittivity_at_633_nm": {"ε1": 5.9, "ε2": 25}, "interband_ε2": {"0.5 eV": 31, "0.75 eV": 32, "1 eV": 42, "1.25 eV": 31, "1.5 eV": 22, "2 eV": 25, "3 eV": 14, "5 eV": 10}, "colour_CIELAB": {"L*": 79, "a*": -2, "b*": 4, "C*": 4}, "sunlight_absorbed_by_an_opaque_piece_percent": 45, "daylight_through_a_10_nm_film_percent": 20, "width_of_hyperbolic_range_eV": 0.0, "absorption_of_a_small_sphere_in_water_um2_per_um3": {"400 to 700 nm": 14, "700 to 1350 nm": 4.7}, "mean_interband_ε2_from_800_to_2500_nm": 32}, "ground_state": {"method": "r²SCAN", "program": "dft", "energy_above_hull_meV_per_atom": 22, "magnetic_order": "none"}, "notes_on_the_results": {"notes": ["The free electrons' plasma energy is 2.57 eV (2.0 across c and 3.4 along c). The plasmon is given for light polarised along c, where the crystal conducts best. That polarisation's ε₁ first rises through zero at 0.60 eV, but with an ε₂ of 30 that is too damped to count as a plasmon. The lowest zero that is sharp, or has little loss, is the plasmon at 14.70 eV.", "Up to 8 eV, the mean ε₂ of the transitions between bands has a local peak of 42 at 1.0 eV. For light polarised along c, the ε₂ of the transitions between bands is already over 1 at 0.3 eV, the lowest energy that is looked at, so no onset is given. A clear window, in which it stays under 1 just above the plasmon, is looked for only where the plasmon lies under 5 eV.", "At 633 nm, by axis, ε is 6.9 + 30i across c and 3.7 + 14i along c. Depending on the polarisation, it reflects 57% across c and 44% along c, a contrast of 13 points.", "The absorption of a small sphere of it in water has no strong, clear peak between 0.5 and 5 eV, but rises to 54 μm² per μm³ by 5 eV. The sphere's plasmon needs ε₁ near −3.5 and a small ε₂.", "From 2.14 eV to 3.02 eV, ε₁ is negative for one polarisation and positive for another, and that is the widest of several such stretches. But to count as hyperbolic it has to be larger in size than ε₂ in both, and no such range is 0.05 eV wide. Within that stretch it comes nearest at 2.46 eV, where ε is −3.8 + 20i across c and 3.1 + 16i along c.", "The remaining notes are on the crystal's structure and ground state.", "The crystal lies 22 meV per atom above another structure of this formula, one from OQMD in space group P4_2/mnm."]}, "run_times": {"this_property": ["r²SCAN single point with independent-particle optics (10 atoms, 350 k-points, 175-point k-mesh for the optics, 151 bands, k·p interpolation between the k-points): 1.9 min on 4 vCPUs (Intel Xeon)."]}}